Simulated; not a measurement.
{"formula": "Cs2HgIBr3", "space_group": "P2_1/m", "property": "effective masses", "method": {"name": "r²SCAN+rVV10 without spin–orbit coupling or phonons, as the bare bands' conductivity masses, averaged over each edge's carriers at 300 K", "program": "The DFT code and BoltzTraP2 26.3.1", "known_error": "In our tests against HSE06 with spin–orbit coupling, r²SCAN's mean masses were 8% off for the electrons of 12 semiconductors and 13% off for the holes of nine, which were mostly too light."}, "notes": ["A carrier's mass is the harmonic mean over directions.", "The distance to the next band is the least at one k-point, among the states within 0.1 eV of the edge.", "Spin–orbit coupling on its heavy atoms can change the masses markedly.", "The remaining notes are on the crystal's structure and ground state.", "The gap of a halide in r²SCAN+rVV10 is typically 25 to 35% too narrow, by our tests.", "With spin–orbit coupling a gap in r²SCAN+rVV10 is usually too narrow, so it needn't be nearer the real one than the gap without."], "structure": {"cell": {"a": 7.416, "b": 7.807, "c": 10.642, "beta": 111.93}, "sites": [["Cs", "2e", 0.1943, 0.25, 0.0352], ["Cs", "2e", 0.253, 0.25, 0.5822], ["Hg", "2e", 0.7917, 0.25, 0.205], ["I", "2e", 0.6026, 0.25, 0.3825], ["Br", "2e", 0.624, 0.25, 0.9382], ["Br", "4f", -0.0445, 0.0097, 0.7309]], "relaxed_in": "r²SCAN+rVV10", "starting_structure": "a calculated one, made by putting other elements into a structure from the Materials Project or the Crystallography Open Database and relaxing it with the learned potential PET-OMat"}, "values": {"electron_mass_mₑ": 0.59, "electron_masses_by_direction_mₑ": {"at 9° from c": 0.5, "along b": 0.52, "at 9° from the normal to the bc plane": 0.84}, "electron_density_of_states_mass_mₑ": 0.56, "effective_density_of_conduction_states_at_300_K_per_cm3": 1.1e+19, "conduction_bottom_at": "Γ", "distance_to_the_next_conduction_band_eV": 0.59, "hole_mass_mₑ": 2.5, "hole_masses_by_direction_mₑ": {"along b": 1.2, "normal to the bc plane": 5.3, "along c": 6.1}, "hole_density_of_states_mass_mₑ": 3.1, "effective_density_of_valence_states_at_300_K_per_cm3": 1.3e+20, "valence_top_at": "Γ", "distance_to_the_next_valence_band_eV": 0.0}, "ground_state": {"method": "r²SCAN+rVV10", "program": "dft", "energy_above_hull_meV_per_atom": 6, "magnetic_order": "none"}, "run_times": {"this_property": ["r²SCAN+rVV10 single point with band energies, 6 runs (14 atoms, 3×3×3 k-mesh): from 11 s (bands at 35 k-points) to 57 s (bands at 253 k-points) on 16 vCPUs, summing to 3.0 min.", "BoltzTraP2, band interpolation and Boltzmann transport (14 atoms, 7 bands, 489 irreducible k-points): 18 s on 4 vCPUs (AMD EPYC).", "Together these used 49 vCPU-minutes."]}}